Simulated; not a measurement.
{"formula": "Ge2SiS4", "space_group": "P2_1/c", "property": "point defect", "of": {"defect": "Ge vacancy", "site": ["Ge", "4e", 0.4754, 0.747, 0.9026]}, "method": {"name": "r²SCAN+rVV10 supercell at one k-point, searched from several starting structures in PBEsol, corrected for its size, and set against HSE06's band edges", "program": "VASP 6.6.1, with our DFT code for the band edges and the permittivity, and pydefect 0.10.1 for the correction"}, "notes": ["Charges from +2 to −2 were calculated, in a supercell of 56 atoms whose images lie 10.9 Å apart. There, at one mean-value k-point, away from Γ, VASP relaxed 27 defect structures with PBEsol, and then, with r²SCAN+rVV10, the best at each charge that the defect held. A relaxation stops, often at its first step in the second functional, once it is predicted to gain under 4 meV more in the first or 8 meV in the second, and that gain is counted. One that runs out of steps may have up to 50 meV left. The size correction (after Kumagai and Oba) uses a static permittivity of 11.1 to 12.5 by axis. Of two sites it is on the one that is lowest at a charge of −2, by 0.44 eV in PBEsol. Its other charges were started only there, and on another site its levels may differ.", "Only the nearest neighbours are listed, so longer bonds may be left out.", "The remaining notes are on the crystal's structure and ground state.", "The gap in r²SCAN+rVV10 is typically 20 to 30% too narrow, by our tests."], "caution": "Some of these results are doubtful; see the notes after them.", "values": {"stable_charges": null, "transition_levels": null, "formation_energy_with_fermi_level_at_valence_band_top_eV": null, "formation_energy_with_fermi_level_in_mid_gap_eV": null}, "structure": {"cell": {"a": 8.015, "b": 8.38, "c": 10.923, "beta": 117.37}, "sites": [["Ge", "4e", 0.0347, 0.1679, 0.2803], ["Ge", "4e", 0.4754, 0.747, 0.9026], ["Si", "4e", 0.1997, 0.7179, 0.5298], ["S", "4e", 0.0659, 0.1902, 0.6043], ["S", "4e", 0.1939, 0.6237, 0.7101], ["S", "4e", 0.2487, 0.5411, 0.4064], ["S", "4e", 0.4319, 0.6296, 0.0857]], "relaxed_in": "r²SCAN+rVV10", "starting_structure": "a guess, made by putting other elements into another crystal's structure, and relaxing or resizing it with learned potentials"}, "ground_state": {"method": "r²SCAN+rVV10", "program": "our DFT code", "energy_above_hull_meV_per_atom": 56, "magnetic_order": "none"}, "notes_on_the_results": {"notes": ["The band edges are HSE06's, by our DFT code, 3.0 eV apart. Aligned by the mean electrostatic potential, HSE06's valence-band top lies 0.28 eV below r²SCAN+rVV10's, and its conduction-band bottom 0.27 eV above r²SCAN+rVV10's, whose gap is 2.49 eV with the supercell's settings. Unless it is said below, a deep level stays put while those edges move, so its depth changes by that edge's shift.", "The defect's levels aren't settled, since at a charge of +2 the whole cell rearranged. Started from the same rearrangement, the perfect supercell gains nothing that matters in PBEsol, so the rearrangement is the defect's own, and reaches too far for this cell.", "The study goes on without counting those runs of the defect, so none of the numbers below is settled. As the Fermi level rises through the gap, the defect's charge goes from +2 to 0, then −2. (+2/0) isn't settled: at a charge of +1, its electron might trap itself in so polar a crystal, and no distortion that would trap it was calculated. Whatever that state's energy, the charges +2 and 0 cross 0.03 eV above the valence-band top and 3.01 eV below the conduction-band bottom. The charge of 0 may not be stable at all, since the state at a charge of +1 may lie lower. (0/−2) lies 1.08 eV above the valence-band top and 1.96 eV below the conduction-band bottom. It takes more than one electron at once, but there the charge −1 lies 0.06 eV higher with its hole self-trapped (and its self-interaction taken out), so near that a negative U isn't shown.", "At a charge of −2, its 3 nearest S (at first 2.39 to 2.56 Å away) move by up to 0.2 Å outwards and 0.1 Å inwards. At a charge of 0, one S atom nearby moves 1.0 Å away from the site, and then has 1 Ge at 2.21 Å and 1 Si at 2.21 Å, while one other S atom moves 0.6 Å. At a charge of +2, one S atom nearby moves 1.8 Å towards the site, and then has 1 S at 2.09 Å and 1 Si at 2.23 Å, while one other S atom moves 1.3 Å away from the site, and 4 atoms have between them formed 2 S–S bonds of 2.09 Å.", "Formation energy, not settled: 0.30 eV with the Fermi level in mid-gap (1.12 eV at the valence-band top and −2.74 eV at the conduction-band bottom), under the conditions of growth that favour the defect most, with a chemical potential, counted from the element at 0 K, of 0.00 eV for Ge, in equilibrium with elemental Ge. Where the energy is below zero, the defect would form until it had moved the Fermi level. These energies put the crystal 56 meV per atom above its competing phases of other formulas, so it is taken as level with them, which narrows the chemical potentials' range or fixes them.", "At a charge of −1 the defect can capture an electron from the conduction-band bottom, which frees 2.02 eV. Its luminescence isn't settled, since its levels aren't, so these numbers are only for information. The atoms then move, by 9.2 amu^½ Å in mass-weighted distance, and give 1.14 eV to phonons, so the emission peaks at 0.87 eV. Of that relaxation, 0.29 eV is the correction for the cell's size, mostly for the ions' polarisation beyond it. The motion and its forces are only those within the cell. By the forces that set off that motion, the phonons' mean energy is 27 meV, and so the Huang–Rhys factor is 42. That makes the band 0.41 eV wide at half its height in the cold, and 0.60 eV at 300 K. The two states' parabolas cross 0.17 eV up, which is the classical barrier to capture without light. Any error in HSE06's gap passes into these energies. This capture is at the level (−1/−2), 1.03 eV above the valence-band top and 2.02 eV below the conduction-band bottom. That isn't among the levels above, since the state at a charge of −1 misses being stable by 0.06 eV where it comes nearest. In that state the hole traps itself. 32% of its orbital is on one Ge, with 47% in all on two S nearby. The Ge's 3 bonds to S, of 2.45 to 2.54 Å, shorten by between 0.00 and 0.12 Å. The Ge moves 0.31 Å relative to those neighbours. A bond breaks between one Ge and one S, which part from 2.44 to 3.24 Å. A bond forms between one Ge and one S, which close from 3.07 to 2.50 Å.", "At a charge of +2 at least one starting structure didn't settle, or rearranged the whole cell, and is left out. At a charge of 0 or above, the vacancy's holes can bond the anions around it in many ways. So further starting structures brought those anions together, or moved one towards the empty site. The most promising new structures, if any, were also relaxed in r²SCAN+rVV10, and count where it finds them clearly lower. A still lower one isn't ruled out.", "These further numbers aren't settled. Another state at a charge of +2 isn't counted, since the whole cell rearranged. A state at a charge of +1 isn't counted, since this method can't put a further, loosely held hole on the same footing as the trapped first one. If they are counted, then by r²SCAN+rVV10's own states, at +2, +1, 0, −1 and −2, without the trapped one, (+2/0) lies 0.20 eV above the valence-band top, and the metastable (+2/+1) lies 1.30 eV above the valence-band top."], "on_the_method": {"known_error": "This sort of defect wasn't checked systematically, but donors' levels deeper than 0.1 eV were 0.4 eV from measured ones on average, and anion vacancies' 0.6 eV; formation energies were 0.5 eV off for Schottky and Frenkel pairs, nearly all in halides, and a like calculation of neutral oxygen vacancies was 0.8 eV off."}}, "run_times": {"this_property": ["Our DFT code, r²SCAN single point (28 atoms, 16 k-points): 12 s on 4 vCPUs (AMD EPYC).", "Our DFT code, r²SCAN single point (28 atoms, 60 k-points): 12 s on 16 vCPUs (AMD EPYC).", "Our DFT code, r²SCAN single point with band energies, 3 runs (28 atoms, 16 k-points): from 14 s (bands at 34 k-points) to 20 s (bands at 50 k-points) on 16 vCPUs (AMD EPYC), summing to 51 s.", "Our DFT code, HSE06 single point with band energies (28 atoms, 20 k-points, bands at 3 k-points): 3.9 min on 32 vCPUs (AMD EPYC).", "Our DFT code, r²SCAN single point with band energies (28 atoms, 30 k-points, bands at 4 k-points): 8 s on 16 vCPUs (AMD EPYC).", "Our DFT code, r²SCAN DFPT Γ-point phonons, permittivity and Born charges with their ground state (28 atoms, 24 k-points, further k-points of its own for the field's response): 1.9 min on 16 vCPUs (AMD EPYC).", "pydefect, finite-size charge corrections, 30 runs: 1 to 4 s each on 4 vCPUs (AMD EPYC), summing to 65 s.", "Its runs, timed or not, include those on the perfect crystal, and any on an element, but not those behind its hull of competing phases."]}}